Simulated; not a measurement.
{"formula": "ZrPd4Au3", "space_group": "I4/mmm", "property": "orbital make-up of the electronic states", "method": {"name": "r²SCAN, with Löwdin's projections of the states", "program": "our DFT code", "known_error": "In our tests on 61 crystals, our DFT code and VASP agreed within 0.05 eV on a centre and 1 point on a share nine times in ten, but another choice of orbitals often changes a share by 10 to 60% of itself, and typically moves a centre by 0.1 eV, or by 0.3 for an early metal's d and 0.7 for a metal's p."}, "notes": ["Our DFT code projects the states on free atoms' orbitals, made orthogonal by Löwdin's method, and our own script averages over energy, so counts and shares are approximate.", "A shell's centre is the mean energy of the middle 80% of its filled states, over all its element's atoms, and its marks are the means around their 10% and 90% points. Its count includes its share of the bonds, so a formally empty shell has one too.", "Energies are from the Fermi level, and states are counted down to −12 eV, or −17 for Zr 4d. A shell may have gaps between its marks, so its centre is a mean and needn't be a level. Weight in a distant band can pull a mark far out, and the centre too.", "Densities of states are of both spins, and are converged to about 5%, except beside narrow peaks and in dips. Those at the Fermi level are averaged over about 0.1 eV, so beside a steep edge they take in its tail.", "The rest of the states lies in shells that aren't named, such as most elements' outer s, or in no orbital, as between the atoms. Most metals' empty p shells aren't projected on, so their neighbours' counts and shares take in part of that weight.", "These states are calculated without spin–orbit coupling, which would split Au 5d."], "values": {"filled_shells": {"Zr 4d": {"electrons_per_atom": 2.8, "centre_eV": -3.4, "lower_mark_eV": -6.2, "upper_mark_eV": -0.7}, "Pd 4d": {"electrons_per_atom": 9.3, "centre_eV": -2.86, "lower_mark_eV": -5.2, "upper_mark_eV": -1.3}, "Au 5d": {"electrons_per_atom": 9.7, "centre_eV": -4.45, "lower_mark_eV": -6.0, "upper_mark_eV": -1.9}}, "states_at_the_fermi_level_per_eV_per_atom": 0.47, "mean_states_per_eV_per_atom_in_ranges_from_the_fermi_level": {"−1.5 to 0 eV": 0.76, "−0.3 to 0 eV": 0.47, "0 to 0.3 eV": 0.44, "0 to 1.5 eV": 0.41}, "shares_at_the_fermi_level_percent": {"Pd 4d": 28, "Zr 4d": 21, "Au 5d": 12, "the rest": 38}, "states_at_the_fermi_level_per_eV_per_atom_of_its_element": {"Zr 4d": 0.79, "Pd 4d": 0.26, "Au 5d": 0.15}}, "structure": {"cell": {"a": 4.109, "c": 15.634}, "sites": [["Zr", "2a", 0, 0, 0], ["Pd", "8g", 0, 0.5, 0.1219], ["Au", "2b", 0, 0, 0.5], ["Au", "4e", 0, 0, 0.2539]], "relaxed_in": "r²SCAN", "starting_structure": "a calculated one from the Alexandria database"}, "ground_state": {"method": "r²SCAN", "program": "our DFT code", "energy_above_hull_meV_per_atom": 18, "magnetic_order": "none"}, "notes_on_the_results": {"notes": ["Within 1.5 eV of the Fermi level the density of states, per eV and atom and averaged over about 0.1 eV, is highest (1.57) at −1.35 eV. Within 1.5 eV of the Fermi level it is lowest (0.20) at −0.40 eV."]}, "run_times": {"this_property": ["Our DFT code, r²SCAN single point with density of states (8 atoms, 9×9×9 k-mesh, 17×17×17 k-mesh for the density of states): 24 s on 16 vCPUs (AMD EPYC)."]}}